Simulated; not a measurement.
{"formula": "CuInHfS4", "space_group": "Imma", "property": "point defect", "of": {"defect": "In on Hf's site"}, "method": {"name": "HSE06 supercell at one k-point, with the atoms held where r²SCAN left them after a search in PBEsol, and corrected for its size", "program": "VASP 6.6.1, with our DFT code for the band gap and the permittivities, and pydefect 0.10.1 for the correction"}, "notes": ["Charges from +1 to −1 were calculated, in a supercell of 56 atoms whose images lie 10.4 Å apart. There, at one mean-value k-point, away from Γ, VASP relaxed eight defect structures with PBEsol, and then, with r²SCAN, the best at each charge that the defect held. A relaxation stops, often at its first step in the second functional, once it is predicted to gain under 4 meV more in the first or 8 meV in the second, and that gain is counted. One that runs out of steps may have up to 50 meV left. The size correction (after Kumagai and Oba) uses a static permittivity of 16 to 31 by axis, from our DFT code's perturbation theory with r²SCAN. That functional gives this crystal a direct gap of only 0.54 eV, so the permittivity is a rough one, from a coarse k-mesh that avoids the points of high symmetry.", "Only the nearest neighbours are listed, so longer bonds may be left out.", "A shallow level's depth isn't the hybrid's own, since the model takes its mass and permittivity from the study in r²SCAN.", "The remaining notes are on the crystal's structure and ground state.", "r²SCAN puts Cu's and Ag's filled d levels too high, so such a compound's gap is typically 0.6 to 1.1 eV too narrow, and can close."], "caution": "Some of these results are doubtful; see the notes after them.", "structure": {"cell": {"a": 7.321, "b": 7.398, "c": 10.643}, "sites": [["Cu", "4e", 0, 0.25, 0.6203], ["In", "4a", 0, 0, 0], ["Hf", "4c", 0.25, 0.25, 0.25], ["S", "8h", 0, 0.0093, 0.2546], ["S", "8i", 0.2469, 0.25, 0.0085]], "relaxed_in": "r²SCAN", "starting_structure": "a calculated one from the Alexandria database"}, "values": {"host_band_gap_eV": 1.3, "stable_charges": [0, -1], "transition_levels": [{"charges": "0/-1", "above_valence_band_eV": 0.02, "below_conduction_band_eV": 1.28, "kind": "shallow acceptor"}]}, "ground_state": {"method": "r²SCAN", "program": "our DFT code", "energy_above_hull_meV_per_atom": 26, "magnetic_order": "none"}, "notes_on_the_results": {"notes": ["VASP then ran HSE06 on two of the defect's structures and on the perfect cell, with the atoms held. Those are the states that were stable in r²SCAN or might become so, and the hybrid hasn't tested any other charge. The valence-band top is the perfect cell's highest level, moved by r²SCAN's step from its k-point to the true top, and the gap of 1.3 eV is HSE06's by our DFT code. These values leave out spin–orbit coupling, which hardly changes the ground state's gap.", "As the Fermi level rises through the gap, the defect's charge goes from 0 to −1. (0/−1) is shallow: no deeper state of its hole was found, and a hydrogen-like model with a calculated band mass of 0.61 free-electron masses binds it by roughly 0.018 eV. No positive state was found to be stable in the gap.", "Counting from the valence-band top, the study from r²SCAN's energies, in the same gap, has (0/−1) shallow, about 0.018 eV from the valence-band top by a hydrogen-like model.", "At a charge of −1, it has 6 S at 2.60 to 2.64 Å, where Hf had 6 S at 2.56 Å.", "In HSE06 some of the charge is in a band at a charge of 0, so that state is left out.", "These further numbers aren't settled. A state at a charge of 0 isn't counted, since some of the charge is in a band. If it is counted, then by HSE06's own states, at 0 and −1, (0/−1) lies 0.07 eV above the valence-band top. The energy of so spread a hole depends on the cell. At its one k-point, the perfect crystal's highest filled level lies 0.15 eV below the valence-band top, and the hole gains up to 0.11 eV by exchange with itself."], "on_the_method": {"known_error": "This sort of defect wasn't checked systematically, but donors' levels deeper than 0.1 eV were 0.3 eV from measured ones on average, and anion vacancies' 0.5 eV."}}, "run_times": {"this_property": ["Our DFT code, r²SCAN single point (14 atoms, 45 k-points): 16 s on 4 vCPUs (Intel Xeon).", "Our DFT code, HSE06 single point (14 atoms, 4×4×4 k-mesh): 1.7 min on 16 vCPUs (Intel Xeon).", "Our DFT code, r²SCAN single point with band energies (14 atoms, 4×4×4 k-mesh, bands at 4 k-points): 14 s on 4 vCPUs (Intel Xeon).", "Our DFT code, r²SCAN DFPT permittivity and Born charges with their ground state (14 atoms, 3×3×3 k-mesh): 4.8 min on 16 vCPUs (Intel Xeon).", "Our DFT code, r²SCAN DFPT Γ-point phonons with their ground state (14 atoms, 3×3×3 k-mesh): 13 min on 16 vCPUs (Intel Xeon).", "pydefect, finite-size charge corrections, 9 runs: 2 to 3 s each on 4 vCPUs, summing to 24 s.", "Its runs, timed or not, include those on the perfect crystal, and the semilocal search for the defect's structures."]}}